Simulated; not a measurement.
{"formula": "Ca2GeP2", "space_group": "P2_1/c", "property": "spin–orbit splittings at the band edges", "method": {"name": "r²SCAN with spin–orbit coupling", "program": "dft", "known_error": "In our tests on 11 semiconductors with no atom heavier than tellurium, r²SCAN's split-off energies were typically 5% under the measured ones (in Carrier and Wei, arXiv:cond-mat/0403409), while its gaps are usually too narrow, and its spin splittings have had only one test against measurement (Sakano et al., arXiv:1205.3005)."}, "notes": ["The bands, and so the gap, were made self-consistent with spin–orbit coupling, with no atom moved.", "The crystal has an inversion, which with time reversal keeps every level twofold, so no band's spins are split.", "Coordinates of k are in the reciprocal axes of the conventional cell."], "values": {"r²SCAN_gap_without_the_coupling_eV": 0.7, "r²SCAN_gap_with_the_coupling_eV": 0.7, "valence_top_at": "near k = (0, 0.46, 0)", "conduction_bottom_at": "near k = (0.18, 0.01, 0.4)", "valence_spin_splitting_meV": 0, "valence_spin_splitting_coefficient_α_eV_Å": 0, "conduction_spin_splitting_meV": 0, "conduction_spin_splitting_coefficient_α_eV_Å": 0}, "structure": {"cell": {"a": 7.909, "b": 8.631, "c": 6.909, "beta": 105.41}, "sites": [["Ca", "4e", 0.0033, 0.1327, 0.2544], ["Ca", "4e", 0.4636, 0.6641, 0.0975], ["Ge", "4e", 0.3517, 0.0461, 0.9842], ["P", "4e", 0.2237, 0.6113, 0.6703], ["P", "4e", 0.2432, 0.1148, 0.6565]], "relaxed_in": "r²SCAN", "starting_structure": "a guess, made by putting other elements into another crystal's structure, and relaxing or resizing it with learned potentials"}, "ground_state": {"method": "r²SCAN", "program": "dft", "energy_above_hull_meV_per_atom": 60, "magnetic_order": "none"}, "notes_on_the_results": {"notes": ["Without the coupling, neither edge is a threefold level that lies clear of the other bands, so no split-off energy is given.", "The remaining notes are on the crystal's structure and ground state.", "At its size, the gap in r²SCAN is typically 20 to 40% too narrow, by our tests, and can be under half the real one."]}, "run_times": {"this_property": ["r²SCAN+SOC single point with band energies (20 atoms, 36 k-points, with a search for the band edges over many further k-points): 27 s on 16 vCPUs (AMD EPYC)."]}}